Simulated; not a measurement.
{"formula": "Sr2ZnTeO6", "space_group": "C2/m", "property": "Seebeck coefficient against doping and temperature", "of": {"carriers": "holes"}, "method": {"name": "Boltzmann equation at a constant relaxation time, on r²SCAN's bands with spin–orbit coupling", "program": "The DFT code and BoltzTraP2 26.3.1"}, "notes": ["BoltzTraP2 interpolated the bands from 406 k-points that symmetry leaves distinct, and misses further points near the edges by about 1 meV.", "Each mass is that of one parabolic band with as many holes and the same conductivity or Seebeck coefficient.", "The values without an axis are for grains of all orientations side by side. In so low a symmetry the axes are the conductivity's principal ones, which are found anew at each doping and temperature.", "While one sign of carrier conducts, the coefficient depends on how the relaxation time changes with energy, and not on its length. The second set of values has scattering in proportion to the density of states, which in doped crystals missed measurements by more, nearly always falling short, and sometimes had the wrong sign.", "Doping only moves the Fermi level in the static crystal's bands, which is crude at 10²¹ per cm³. Phonon drag and polarons are left out, and whether the crystal can be so doped or so heated isn't calculated.", "The remaining notes are on the crystal's structure and ground state.", "The gap of an oxide of Zn, Cd, In or tetravalent Sn in r²SCAN is often half the real one."], "caution": "Some of these results are doubtful; see the notes after them.", "values": {"net_doping_per_cm3": [1e+18, 1e+19, 1e+20, 1e+21], "seebeck_coefficient_microvolt_per_K": {"300 K": [714, 516, 320, 141], "600 K": [798, 600, 402, 209], "900 K": [840, 641, 443, 247]}, "seebeck_coefficient_with_scattering_by_density_of_states_microvolt_per_K": {"300 K": [634, 437, 247, 91], "600 K": [739, 541, 344, 157], "900 K": [791, 592, 394, 200]}, "seebeck_coefficient_by_axis_microvolt_per_K": {"best conducting": {"300 K": [704, 506, 310, 130], "600 K": [784, 586, 388, 194], "900 K": [826, 627, 429, 233]}, "second": {"300 K": [725, 527, 331, 151], "600 K": [807, 609, 411, 217], "900 K": [844, 646, 448, 251]}, "third": {"300 K": [726, 528, 332, 157], "600 K": [819, 620, 423, 230], "900 K": [861, 663, 465, 268]}}, "conductivity_over_relaxation_time_1e18_per_ohm_m_s": {"300 K": [0.015, 0.15, 1.5, 13], "600 K": [0.011, 0.11, 1.1, 11], "900 K": [0.0089, 0.089, 0.88, 8.4]}, "conductivity_over_relaxation_time_by_axis_1e18_per_ohm_m_s": {"best conducting": {"300 K": [0.025, 0.25, 2.4, 21], "600 K": [0.017, 0.17, 1.7, 15], "900 K": [0.012, 0.12, 1.2, 11]}, "second": {"300 K": [0.012, 0.12, 1.2, 12], "600 K": [0.01, 0.1, 1.0, 9.8], "900 K": [0.0082, 0.082, 0.82, 7.8]}, "third": {"300 K": [0.0082, 0.081, 0.81, 7.7], "600 K": [0.0072, 0.072, 0.71, 6.9], "900 K": [0.0061, 0.061, 0.61, 5.9]}}, "fermi_level_below_the_valence_band_top_eV": {"300 K": [-0.14, -0.09, -0.02, 0.05], "600 K": [-0.36, -0.24, -0.12, 0.01], "900 K": [-0.6, -0.42, -0.24, -0.05]}, "conductivity_mass_in_electron_masses": {"300 K": [1.9, 1.9, 1.9, 2.1], "600 K": [2.5, 2.5, 2.5, 2.6], "900 K": [3.2, 3.2, 3.2, 3.4]}, "seebeck_mass_in_electron_masses": {"300 K": [5.5, 5.5, 5.5, 5.6], "600 K": [5.3, 5.3, 5.3, 5.2], "900 K": [4.9, 4.9, 4.9, 4.7]}, "highest_power_factor_over_relaxation_time_1e10_W_per_m_K2_s": {"300 K": 27, "600 K": 47, "900 K": 51}, "doping_at_that_power_factor_per_cm3": {"300 K": 8e+20, "600 K": 1e+21, "900 K": 1e+21}, "seebeck_coefficient_at_that_power_factor_microvolt_per_K": {"300 K": 155, "600 K": 209, "900 K": 247}, "gap_of_these_bands_eV": 2.42}, "structure": {"cell": {"a": 9.711, "b": 5.612, "c": 5.671, "beta": 125.55}, "sites": [["Sr", "4i", 0.2501, 0, 0.7473], ["Zn", "2a", 0, 0, 0], ["Te", "2d", 0, 0.5, 0.5], ["O", "4i", 0.2598, 0, 0.2032], ["O", "8j", 0.03, 0.2588, 0.292]], "relaxed_in": "r²SCAN", "starting_structure": "a calculated one from the Open Quantum Materials Database"}, "ground_state": {"method": "r²SCAN", "program": "dft", "energy_above_hull_meV_per_atom": 6, "magnetic_order": "none"}, "notes_on_the_results": {"notes": ["The bands have a gap of 2.42 eV, against a gap of 2.42 eV without spin–orbit coupling.", "Within 0.3 eV of their top, the valence bands have maxima at Γ (one valley), at the zone-boundary point k = (0.5, 0.5, −0.5) (2 valleys, 0.01 eV lower) and at Γ (one valley, 0.10 eV lower). Here k is in the reciprocal axes of the conventional cell. Valleys with a barrier of under 15 meV between them count as one.", "The highest power factor is sought among the dopings of 10¹⁷ to 10²¹ per cm³ that give the coefficient the carriers' own sign, and leave the Fermi level within 0.5 eV of the gap. At 600 and 900 K it is still rising at one of those limits."], "on_the_method": {"known_error": "In our only tests with gaps over 1 eV in r²SCAN, on three oxides and TiCoSb, whose gaps reach 2.2 eV, it fell short of all 14 measured coefficients, typically by a third."}}, "run_times": {"this_property": ["r²SCAN+SOC single point with band energies, 3 runs (10 atoms, 4×4×4 k-mesh): from 13 s (bands at 73 k-points) to 37 s (bands at 281 k-points) on 16 vCPUs (AMD EPYC), summing to 66 s.", "BoltzTraP2, band interpolation and Boltzmann transport (10 atoms, 11 bands, 406 irreducible k-points): 7 s on 4 vCPUs (AMD EPYC).", "BoltzTraP2, band interpolation and search for valleys (10 atoms, 11 bands, 406 irreducible k-points): 4 s on 4 vCPUs (AMD EPYC).", "Together these used 18 vCPU-minutes."]}}